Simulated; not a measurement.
{"defect": "P in place of Si", "place": "2.3 Å into the amorphous SiO₂ from interface 2, the C face, (000-1), of 4H-SiC under SiO₂", "stack": "SiO₂ on the polar faces of 4H-SiC", "series": ["an impurity on one Si site of amorphous SiO₂ (at atom Si206) in a stack of SiO₂ on the polar faces of 4H-SiC, by its element"], "model": "The clean cell has 282 atoms and is 11.1 × 11.1 Å in the plane. It repeats 15 Å of 4H-SiC and 11 Å of amorphous SiO₂, with no vacuum. In the plane the 4H-SiC has r²SCAN's lattice constant (a = 3.078 Å). The film is one small, fully bonded network of about 2.2 g/cm³, which stands in for the glass. Interface 1 has 11 Si–O bonds to the film, with one C adatom on three Si. Interface 2 has eight C–Si and three C–O bonds to the film. The cell is one of 48 networks that were annealed by switching bonds under a model of springs, with eight H atoms on chosen sorts of site. The learned potential PET-MAD relaxed the lowest, and r²SCAN chose among eight for a low energy, a clean gap, a small field in the channel and a usual density. The cell was aged until 47 anneals and pushes with PET-MAD proposed nothing that r²SCAN put 0.01 eV lower. r²SCAN then relaxed its atoms and its period. A real interface has many local structures, and this is only one.", "method": "Plane-wave PAW DFT in our DFT code, with waves that fade out about a cutoff of 510 eV and end at 561, the one k-point (¼, ¼, ¼) and 0.01 eV of Gaussian smearing. The meta-GGA r²SCAN and the screened hybrid HSE06 each relaxed all the atoms, at a fixed lattice. The learned potential PET-MAD, which knows no charge, relaxed 48 starts near this site and proposed 14 forms. Rough neutral single points, and then the relaxed states' orbitals, suggested which charges could be stable with the Fermi level between about -1.6 and 4.7 eV on HSE06's scale below. No charge past ±4 was tried, nor past ±2 in a cell that differs from the clean one only by an O atom or an added H. r²SCAN relaxed the likeliest forms, and some that were built by rule, with the charge +1, 0 or −1. In each charge that it held, it also relaxed any new form among the lowest two that another learned potential found from those forms and 32 or more distortions. That search had two rounds, whose starts and forms are counted together, repeats included. The second had more and other distortions, and handed up to twice as many forms to r²SCAN. HSE06 relaxed the lowest of them and further starts, with the charge +1, 0 or −1. Each charge's lowest state was then solved again, in every functional, with a free spin and a search for lower electronic states. A charge counts only if it stays at the defect. Its periodic images are removed by this study's own solution of Komsa and Pasquarello's model, with a Gaussian charge and a fitted dipole between layers of calculated permittivity, lined up at the far atoms. As a check, HSE06 relaxed each state again in a cell of twice the area, without that search. A layer's band edges are calculated apart, in the same functional on a k-mesh, and lined up by the potential at its inner atoms. They are the bulk material's, and lack a thin layer's confinement, though a monolayer's are those of the lone sheet. A crystal's have r²SCAN's shift from spin–orbit coupling, which nothing else has, and a glass's lie in the tails of its bands. No energy has vibrations or temperature.", "known_errors": "Against 10 measured levels of dangling bonds at Si and SiC under SiO₂, HSE06 was 0.58 eV off on average (28% of the gap). That failed our check, as it did no better between like cases than predicting no change. On Si its +1/0 levels were on average 0.31 eV too low (28%), and its 0/−1 levels 0.13 eV too high (12%). On SiC those of a C adatom over a second-layer C, which may not be the measured centre, were 2.01 eV too high (62%). On the hollow site, which was tried afterwards, its +1/0 level was 0.43 eV too low (13%), and its 0/−1 level 0.92 eV too high (28%). Against 46 measured levels of main-group defects in bulk crystals, placed in the middle of such stacks' channels, HSE06 gave a value for 43, and was 0.13 eV off on average (7% of the gap). That missed our marks, but beat predicting no change between like cases. Against 24 measured levels of transition metals placed likewise, HSE06 was 0.18 eV off on average (13% of the gap). That passed our check. Against 9 measured levels in insulators, which are less surely assigned, HSE06 gave a value for 7, and was 0.54 eV off on average (8% of the insulator's calculated gap), mostly too low. That missed our marks, but beat predicting no change between like cases. Against 36 measured valence offsets at insulators, HSE06 was 0.73 eV off on average (36% of their size), mostly too low. That missed our marks, but beat predicting no change between like cases. HSE06's isotropic hyperfine couplings were a median of 22% from 9 measured ones. That missed our marks, but beat predicting no change between like cases. This stack's HSE06 barrier for holes from 4H-SiC into amorphous SiO₂, at its (0001) face, is 0.64 eV (23%) under the median of 4 laboratories' measurements, which span 1.1 eV. This stack's HSE06 barrier for electrons from the valence edge of 4H-SiC into amorphous SiO₂, at its (0001) face, is 0.72 eV (12%) under one laboratory's measurement. A 4×4 k-mesh moved r²SCAN's formation energies of seven defects by up to 0.03 eV (about 1%) in a stack on Si that is 12 Å wide, and a Si vacancy's by 0.18 eV (about 5%) in one of 11 Å. The search for forms had one round unless the method says two, and it can miss a lower one, above all in a glass. After one round, a harder search put some charge over 0.1 eV lower in r²SCAN in 18 of 70 random defects, by 0.55 eV on average (19% of those formation energies) and up to 1.3. After two, a third round did so in 8 of 50 others, by 0.47 eV on average (23% of those formation energies) and up to 1.0. A state with fewer than two unpaired electrons had our DFT code's light search for lower electronic states, and its standard one lowered none of 180 such states. In 139 defects, VASP's r²SCAN levels on the same structures differed by 0.02 eV on average (0.8% of the first layer's HSE06 gap).", "notes": ["The defect may have further levels in its own layer's wider gap, since a charge whose orbital lies in the bands of 4H-SiC can't be kept on it here.", "In charge +1 it lies 1.0 Å into the amorphous SiO₂ from interface 2, the C face, (000-1), of 4H-SiC under SiO₂.", "At a level outside the gap of 4H-SiC, one of the two charges would in time give its carrier to those bands. It stays at the defect here, since this thin cell's gap is wider or its own atoms hold it."], "conventions": "Edges, levels and orbitals count from each functional's own valence edge of 4H-SiC, where that layer comes nearest to the defect. A formation energy has the Fermi level there, and exchanges atoms with black P and Si. A solid element has its r²SCAN structure, a dense k-mesh, and no spin unless it's Cr, Mn, Fe, Co or Ni. Atoms keep their numbers in the clean stack. The near atoms' places count from the defect's centre, with z across the layers. Each is at its periodic image nearest that, so a bond may cross the cell's edge. An IAO charge is an atom's charge in our DFT code's intrinsic atomic orbitals. A distortion includes any shift of whole layers against each other, which so small a cell can exaggerate.", "the_site_in_the_clean_stack_in_HSE06": {"atoms": [{"atom": "Si206", "bonds_angstrom": ["O 1.598", "O 1.605", "O 1.612", "C 1.846"], "bond_angles_degrees": [105.8, 107.1, 109.1, 110.7, 110.8, 113.3], "iao_charge": 1.66}]}, "band_edges_eV": {"HSE06": {"4H-SiC": {"valence": 0.0, "conduction": 3.13}, "amorphous SiO₂": {"valence": -2.26, "conduction": 5.21}}, "HISS": {"4H-SiC": {"valence": 0.0, "conduction": 3.67}, "amorphous SiO₂": {"valence": -2.59, "conduction": 5.95}}, "TASK": {"4H-SiC": {"valence": 0.0, "conduction": 2.96}, "amorphous SiO₂": {"valence": -2.03, "conduction": 6.47}}, "r²SCAN": {"4H-SiC": {"valence": 0.0, "conduction": 2.6}, "amorphous SiO₂": {"valence": -1.83, "conduction": 4.53}}, "G₀W₀ from HSE06, in the bulk crystal, on HSE06's scale, with no like correction to the defect's levels": {"known_error": "G₀W₀'s edges aren't shown to be better than the hybrids'. It has no vertex terms or vibrations, its gap of Si is 1.41 eV, or 26% over the 1.12 measured at room temperature, and a start from r²SCAN made seven crystals' gaps 6 to 15% narrower.", "4H-SiC": {"valence": -0.68, "conduction": 3.01}}}, "lowest held charges as the Fermi level rises through the gap of 4H-SiC": {"HSE06": ["+1"], "HISS": ["+1", "−1"], "TASK": ["+1", "−1"], "r²SCAN": ["+1"]}, "charge_transition_levels": [{"charges": "+1/0", "eV": {"HSE06": 4.17, "HISS": 4.5, "TASK": 3.88, "r²SCAN": 3.53}, "against 4H-SiC": {"over the conduction edge": ["HSE06", "HISS", "TASK", "r²SCAN"]}, "in_HSE06": {"both_charges_can_be_the_lowest": false, "mass_weighted_distortion_angstrom_root_u": 7.8, "note": "The two charges differ in their bonds, so the distortion and any relaxation energy include that rebonding, which may have a barrier.", "from the edges of 4H-SiC, eV": {"over_valence": 4.17, "under_conduction": -1.03}, "from the edges of amorphous SiO₂, eV": {"over_valence": 6.43, "under_conduction": 1.05}, "at the fixed atoms of charge 0": {"vertical_level_eV": 0.02, "relaxation_energy_eV": 4.14}, "eV in a cell of twice the area": 4.18}}, {"charges": "+1/−1", "eV": {"HSE06": 3.2, "HISS": 3.59, "TASK": 2.85, "r²SCAN": 2.69}, "against 4H-SiC": {"over the conduction edge": ["HSE06", "r²SCAN"], "in the gap": ["HISS", "TASK"]}, "in_HSE06": {"both_charges_can_be_the_lowest": true, "mass_weighted_distortion_angstrom_root_u": 8.4, "note": "The two charges differ in their bonds, so the distortion and any relaxation energy include that rebonding, which may have a barrier.", "from the edges of 4H-SiC, eV": {"over_valence": 3.2, "under_conduction": -0.06}, "from the edges of amorphous SiO₂, eV": {"over_valence": 5.46, "under_conduction": 2.01}, "eV in a cell of twice the area": 3.23}}, {"charges": "0/−1", "eV": {"HSE06": 2.23, "HISS": 2.67, "TASK": 1.81, "r²SCAN": 1.86}, "against 4H-SiC": {"in the gap": ["HSE06", "HISS", "TASK", "r²SCAN"]}, "in_HSE06": {"both_charges_can_be_the_lowest": false, "mass_weighted_distortion_angstrom_root_u": 1.6, "from the edges of 4H-SiC, eV": {"over_valence": 2.23, "under_conduction": 0.9}, "from the edges of amorphous SiO₂, eV": {"over_valence": 4.49, "under_conduction": 2.98}, "at the fixed atoms of charge 0": {"vertical_level_eV": 2.82, "relaxation_energy_eV": 0.58}, "at the fixed atoms of charge −1": {"vertical_level_eV": 1.65, "relaxation_energy_eV": 0.59}, "eV in a cell of twice the area": 2.29}}], "U = E(q+1) + E(q−1) − 2E(q), in eV, by q": {"0": {"HSE06": -1.93, "HISS": -1.84, "TASK": -2.07, "r²SCAN": -1.67}}, "charge_states": [{"charge": "+1", "formation_energy_eV": {"HSE06": 0.27, "HISS": 0.02, "r²SCAN": 0.84}, "in_HSE06": {"net_spin_moment_mu_B": 0, "atoms": [{"atom": "P283", "bonds_angstrom": {"O237": 1.526, "O251": 1.536, "O266": 1.537, "C11": 1.737}, "bond_angles_degrees": [104.4, 107.2, 109.2, 109.6, 112.0, 114.1], "iao_charge": 2.03}], "new_bonds_angstrom": {"C11–P283": 1.74, "O237–P283": 1.53, "O251–P283": 1.54, "O266–P283": 1.54}, "largest_move_of_a_host_atom_angstrom": {"within 5 Å": 0.16, "beyond": 0.06}, "included_correction_for_periodic_images_eV": 0.13, "near_atoms_angstrom": {"P283": [0.0, -0.06, 1.36], "O266": [0.67, 1.21, 0.81], "O251": [-1.42, -0.12, 0.78], "O237": [0.82, -1.21, 0.77], "C11": [0.01, -0.18, 3.09], "Si213": [2.15, 1.93, 1.15], "Si209": [0.92, -2.83, 1.15], "Si198": [-2.97, 0.27, 1.29], "O243": [-1.77, -2.31, -1.57], "O252": [3.0, -0.65, -1.42], "O273": [-0.37, -3.38, 0.38], "O263": [3.27, 1.29, 0.22], "H187": [-0.94, 2.76, 2.02], "O239": [1.01, -0.69, -3.49], "O246": [-3.2, 1.76, 0.7], "H186": [2.99, -0.91, 2.03], "H185": [-2.16, -2.51, 2.06]}}, "change of HSE06's formation energy in a cell of twice the area, eV": -0.03, "higher_forms_without_the_electronic_search": {"r²SCAN": [{"eV_higher": 3.89, "net_spin_moment_mu_B": 2, "new_bonds_angstrom": {"O237–P283": 1.53, "O251–P283": 1.53, "O266–P283": 1.54}}]}}, {"charge": "0", "formation_energy_eV": {"HSE06": 4.43, "HISS": 4.52, "r²SCAN": 4.37}, "in_HSE06": {"net_spin_moment_mu_B": 1, "atoms": [{"atom": "P283", "bonds_angstrom": {"O251": 1.611, "O266": 1.615, "O237": 1.619}, "bond_angles_degrees": [96.5, 98.3, 100.4], "iao_charge": 1.32}, {"atom": "C11", "bonds_angstrom": {"Si16": 1.82, "Si21": 1.83, "Si27": 1.831}, "bond_angles_degrees": [115.2, 116.2, 116.8], "iao_charge": -0.84, "iao_charge_in_the_clean_stack": -1.13}], "new_bonds_angstrom": {"O237–P283": 1.62, "O251–P283": 1.61, "O266–P283": 1.62}, "largest_move_of_a_host_atom_angstrom": {"within 5 Å": 0.25, "beyond": 0.1}, "hirshfeld_spins": {"C11": 0.59}, "hyperfine_couplings_MHz": [{"atom": "C11", "isotope": "C-13", "isotropic": 106.3, "principal_values": [39.5, 39.6, 239.7]}, {"atom": "P283", "isotope": "P-31", "isotropic": 64.3, "principal_values": [61.9, 62.6, 68.5]}, {"atom": "Si16", "isotope": "Si-29", "isotropic": 33.7, "principal_values": [32.2, 33.1, 35.7]}, {"atom": "Si27", "isotope": "Si-29", "isotropic": 33.6, "principal_values": [32.6, 32.8, 35.3]}], "localised_orbitals": [{"eV": 2.8, "spin": "down", "filling": 0.0, "share_on_the_near_atoms": 0.62, "largest_shares": {"C11": 0.53}}], "included_correction_for_periodic_images_eV": 0.0, "near_atoms_angstrom": {"P283": [0.0, 0.0, 0.0], "O251": [-1.4, -0.09, 0.79], "O266": [0.63, 1.33, 0.67], "O237": [0.83, -1.07, 0.88], "Si213": [2.1, 1.92, 1.1], "Si209": [0.92, -2.68, 1.17], "Si198": [-2.9, 0.28, 1.27], "O243": [-1.76, -2.32, -1.59], "O273": [-0.33, -3.31, 0.37], "C11": [0.02, -0.21, 3.36], "O252": [3.0, -0.67, -1.42], "O263": [3.26, 1.28, 0.21], "H187": [-0.93, 2.72, 2.02], "H186": [2.98, -0.9, 2.05], "O239": [1.02, -0.71, -3.52], "O246": [-3.22, 1.76, 0.69], "H185": [-2.13, -2.49, 2.08], "Si16": [-1.28, 1.01, 3.73], "Si27": [1.74, 0.3, 3.72], "Si21": [-0.42, -1.95, 3.74]}}, "change of HSE06's formation energy in a cell of twice the area, eV": -0.01}, {"charge": "−1", "formation_energy_eV": {"HSE06": 6.66, "HISS": 7.19, "r²SCAN": 6.23}, "in_HSE06": {"net_spin_moment_mu_B": 0, "atoms": [{"atom": "P283", "bonds_angstrom": {"O237": 1.609, "O251": 1.609, "O266": 1.619}, "bond_angles_degrees": [98.5, 101.5, 102.1], "iao_charge": 1.3}], "new_bonds_angstrom": {"O237–P283": 1.61, "O251–P283": 1.61, "O266–P283": 1.62}, "largest_move_of_a_host_atom_angstrom": {"within 5 Å": 0.15, "beyond": 0.09}, "localised_orbitals": [{"eV": 0.11, "spin": "both", "filling": 1.0, "share_on_the_near_atoms": 0.65, "largest_shares": {"P283": 0.36, "O266": 0.08, "O251": 0.07, "O237": 0.07}}, {"eV": 1.91, "spin": "both", "filling": 1.0, "share_on_the_near_atoms": 0.62, "largest_shares": {"C11": 0.53}}], "included_correction_for_periodic_images_eV": 0.04, "near_atoms_angstrom": {"P283": [-0.01, 0.04, -0.09], "O237": [0.85, -1.1, 0.66], "O251": [-1.43, -0.09, 0.65], "O266": [0.63, 1.34, 0.63], "Si209": [0.91, -2.64, 1.15], "Si213": [2.08, 1.92, 1.11], "Si198": [-2.88, 0.27, 1.26], "C11": [0.02, -0.21, 3.25], "O243": [-1.76, -2.34, -1.58], "O273": [-0.34, -3.34, 0.39], "O252": [3.03, -0.67, -1.43], "O263": [3.25, 1.28, 0.2], "H187": [-0.92, 2.71, 2.03], "H186": [2.96, -0.89, 2.05], "O246": [-3.23, 1.76, 0.69], "O239": [1.03, -0.71, -3.53], "H185": [-2.11, -2.48, 2.09]}}, "change of HSE06's formation energy in a cell of twice the area, eV": 0.04, "higher_forms_without_the_electronic_search": {"r²SCAN": [{"eV_higher": 1.05, "net_spin_moment_mu_B": 0, "new_bonds_angstrom": {"Si209–P283": 2.35, "O237–P283": 1.48, "O251–P283": 1.6, "O266–P283": 1.59}, "broken_bonds_angstrom": {"Si209–O237": 3.04}}, {"eV_higher": 1.34, "net_spin_moment_mu_B": 0, "new_bonds_angstrom": {"C11–P283": 2.02, "O237–P283": 1.64, "O251–P283": 1.61, "O266–P283": 1.62}}]}}], "to_add_to_HSE06's_formation_energies_eV": {"with Si from amorphous SiO₂ that is in equilibrium with the element O": -8.58}, "agreement_of_the_functionals": {"formation_energies_of_one_sign": "3 of 3"}, "run_times": ["r²SCAN relaxation in our DFT code (282 atoms): 48 s on 16 vCPUs (AMD EPYC).", "search of the defect's forms with the learned potential PET-MAD, 2 runs (282 atoms): 250 to 521 s each on 16 vCPUs (AMD EPYC).", "r²SCAN single point with a search for lower states in our DFT code (282 atoms): 100 s on 16 vCPUs (AMD EPYC).", "r²SCAN rough single points on the proposed forms in our DFT code, 3 runs (282 atoms): 104 to 106 s each on 16 vCPUs (AMD EPYC 9755, Intel Xeon 6975P-C, Intel Xeon Platinum 8488C).", "r²SCAN relaxation in our DFT code, 10 runs (282 atoms): 10 to 26 s each on one H100.", "relaxations with a learned potential, and not DFT, 6 runs (282 atoms): 7 to 25 s each on one shared H100.", "r²SCAN single point with a search for lower states in our DFT code, 3 runs (282 atoms): 11 to 14 s each on one H100.", "HSE06 relaxation in our DFT code (282 atoms): 221 s on 16 vCPUs (AMD EPYC).", "HSE06 single point with a search for lower states in our DFT code (282 atoms): 29 s on one H200.", "HSE06 relaxation in our DFT code, 6 runs (282 to 564 atoms): 14 to 59 s each on one H100.", "HSE06 single point with a search for lower states in our DFT code, 6 runs (282 atoms): 31 to 49 s each on one H100.", "HISS single point with a search for lower states in our DFT code, 3 runs (282 atoms): 48 to 55 s each on one H100.", "HISS single point with a search for lower states in our DFT code (282 atoms): 53 s on one H200.", "TASK single point with a search for lower states in our DFT code, 3 runs (282 atoms): 14 to 22 s each on one H100.", "TASK single point with a search for lower states in our DFT code (282 atoms): 84 s on 16 vCPUs (AMD EPYC).", "HSE06 relaxation in our DFT code (564 atoms): 32 s on one H200."]}